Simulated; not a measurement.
{"formula": "Ni2PdSe4", "space_group": "Fd-3m", "property": "electric field gradients and quadrupole couplings", "method": {"name": "r²SCAN", "program": "our DFT code", "known_error": "In our tests on 74 crystals, none a known magnet or with a U, 83 quadrupole couplings lay typically 10% from the measured ones, but small ones can be far off, and in four salts with nearly degenerate d orbitals Fe's Mössbauer splittings were mostly 1.6 to 3 times too large."}, "notes": ["The gradients are for atoms at rest. Vzz is the tensor's principal value of largest size. A coupling is the size of eQVzz/h, for the isotope's tabulated quadrupole moment Q (Stone, IAEA, INDC(NDS)-0833, 2021).", "The gradient at Ni is less sure than the known error says. In our repeats of gradients over 0.3 × 10²¹ V/m² that passed our other checks, our DFT code's and VASP's sizes differed by over a quarter at 17 of 48 sites of Ni and 12 of 44 of Ir, against 4% of all others.", "The gradients are those of the magnetic state, whose order, uneven filling of the orbitals or slight distortion can give a site a gradient or an asymmetry that the structure's symmetry forbids. Where it makes a site's atoms differ, the largest is given. An NQR line leaves out the hyperfine field of that order, which would split it."], "caution": "Some of these results are doubtful; see the notes after them.", "structure": {"origin_choice": 2, "cell": {"a": 10.153}, "sites": [["Ni", "16c", 0, 0, 0], ["Pd", "8b", 0.375, 0.375, 0.375], ["Se", "32e", 0.2361, 0.2361, 0.2361]], "relaxed_in": "r²SCAN", "starting_structure": "a calculated one from the Alexandria database"}, "values": {"sites": {"Ni": {"Vzz_1e21_V_per_m2": -1.24, "asymmetry": 0.0, "Vzz_axis": "along ⟨111⟩", "isotope": "61Ni", "quadrupole_coupling_size_MHz": 4.86, "highest_NQR_line_MHz": 2.43}, "Pd": {"Vzz_1e21_V_per_m2": 0.0}, "Se": {"Vzz_1e21_V_per_m2": 4.29, "asymmetry": 0.0}}}, "ground_state": {"method": "r²SCAN", "program": "our DFT code", "energy_above_hull_meV_per_atom": 13, "magnetic_order": "ferromagnetic"}, "notes_on_the_results": {"notes": ["Among the atoms of Ni, Vzz lies along 4 different directions.", "By Löwdin's projections, Ni's d orbitals hold 8.69 electrons, and dxy + dx²−y² − (dxz + dyz)/2 − dz² is +0.01, with z along the axis of Vzz. These counts move charge from anions to cations, so they compare only between sites with like neighbours, and to about 0.03 electron. A positive imbalance makes Vzz more positive, but uneven p orbitals, which aren't counted, often outweigh it.", "At Se, a coarser mesh of k-points may change the gradient by up to a quarter, or by 0.04 × 10²¹ V/m² where it is small.", "The remaining notes are on the crystal's structure and ground state.", "DFT often gives a metal weak moments that the real one lacks, so this one's may not be real."]}, "run_times": {"this_property": ["Our DFT code, r²SCAN single point with electric field gradients (14 atoms, 9×9×9 k-mesh, spin-polarised): 61 s on 16 vCPUs (Intel Xeon).", "Our DFT code, r²SCAN single point with electric field gradients (14 atoms, 7×7×7 k-mesh, spin-polarised): 2.1 min on 4 vCPUs (Intel Xeon).", "Our DFT code, r²SCAN single point (14 atoms, 7×7×7 k-mesh, spin-polarised): 84 s on 4 vCPUs (Intel Xeon).", "Together these used 30 vCPU-minutes."]}}